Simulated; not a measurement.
{"formula": "CuGaSe2", "space_group": "I-42d", "property": "sound speeds, the Debye temperature, and rough estimates of the thermal conductivity", "method": {"name": "Christoffel's equation for sound, starting from the crystal as relaxed in SCAN", "program": "VASP 6.6.1", "run_in": "SCAN", "by_quantity": ["Debye temperature, longitudinal speed of sound, transverse speed of sound: SCAN, from the elastic constants"], "in_general": "The elastic constants, from strained cells in the ground state's own method, give the speeds and the Debye temperature. Cahill's model gives the conductivity of a glass, and Slack's formula a rough one for the crystal, with no scattering calculated and the anharmonicity guessed from Poisson's ratio. In our test on 51 measured crystals, with r²SCAN's elastic constants, Slack's was typically off by a factor of 2.6, either way. The ground state's own program gives the stresses. Our own scripts fit the elastic constants to them, and apply the published formulas."}, "structure": {"cell": {"a": 5.593, "c": 11.096}, "sites": [["Cu", "4a", 0, 0, 0], ["Ga", "4b", 0, 0, 0.5], ["Se", "8d", 0.2447, 0.25, 0.125]], "relaxed_in": "SCAN", "starting_structure": "a measured one from the Crystallography Open Database"}, "values": {"longitudinal_sound_speed_of_a_polycrystal_in_km/s": 4.49, "shear_sound_speed_of_a_polycrystal_in_km/s": 2.41, "Debye_mean_of_the_sound_speeds_in_km/s": 2.66, "highest_sound_speed_in_any_direction_in_km/s": 4.8, "lowest_sound_speed_in_any_direction_in_km/s": 1.89, "acoustic_impedance_of_a_polycrystal_in_MRayl": 25.0, "Debye_temperature_from_the_elastic_constants_in_K": 284, "least_lattice_thermal_conductivity_at_300_K_by_Cahill's_model_in_W/(m_K)": 0.62, "lattice_thermal_conductivity_at_300_K_by_Slack's_formula_in_W/(m_K)": 3.9}, "notes_on_the_results": {"notes": ["Sound, from the elastic constants by VASP's SCAN: in a polycrystal 4.49 km/s lengthwise and 2.41 in shear, from a bulk modulus of 69.1 GPa, a shear modulus of 32.3 GPa and a density of 5.57 g/cm³. Its acoustic impedance is 25.0 MRayl.", "The three waves' speeds in km/s are 4.14, 2.87 and 2.81 along a; 4.15, 2.81 and 2.81 along c. Over all directions they range from 1.89 to 4.80.", "Debye temperature: 284 K, from a mean speed of 2.66 km/s, which is over the single crystal's directions and weights the slowest waves most.", "Cahill's model gives 0.62 W/(m K) at 300 K for the conductivity that its lattice would have as a glass, which is roughly the least that it could have.", "Slack's formula gives 3.9 W/(m K) at 300 K, for 8 atoms in the primitive cell and a Grüneisen parameter of 1.76, which is only guessed from Poisson's ratio, 0.30. No scattering of phonons was calculated."]}, "run_times": {"this_calculation": ["The learned potential PET-OMat, finite-difference Hessian to precondition DFT's relaxation, 4 runs (8 atoms): 11 s each on 4 vCPUs (AMD EPYC), summing to 44 s.", "VASP, SCAN relaxation in a fixed cell for the elastic constants, 4 runs (8 atoms, 12×12×12 k-mesh): from 60 min (4 steps) to 4.6 h (7 steps) on 32 vCPUs, summing to 7.6 h.", "Together these used 244 vCPU-hours."]}}